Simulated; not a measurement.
{"formula": "Ti4FeIr3", "space_group": "I4/mmm", "property": "relaxed structure and formation energy", "method": {"name": "r²SCAN", "program": "dft", "known_error": "On magnetic metals in our tests, it missed measured formation enthalpies by 0.08 eV per atom and volumes by 2% on average. Its competing phases and elements may have used any of our builds. Put on one zero, their energies agreed within 0.13 meV per atom in nine of ten, but about one magnetic run in fifty ended in another state."}, "notes": ["A learned potential took the relaxation's first steps, and DFT finished it. No distortion of lower symmetry was looked for, except any that an order of spins or orbitals brings, so the crystal may be unstable against one.", "The values with spin–orbit coupling rest on a further run, with no atom moved and the spins started along c. All the others leave it out.", "The hull is built from a list of measured and predicted phases of these elements, in the same method. Most of those were relaxed by a learned potential and then loosely by DFT, which in a few left the potential's cell as it was.", "In our tests the cohesive energies of 22 transition metals missed by 0.4 eV per atom on average, and a compound carries its elements' errors in proportion.", "The states at the Fermi level are averaged over about 0.1 eV.", "A label such as Ir1 counts that element's sites, in the structure's order.", "The formation energy is relative to ω-Ti (lower in r²SCAN than its usual form), ferromagnetic bcc Fe and fcc Ir.", "Our list of phases has no other structure of this formula, so none was compared.", "r²SCAN puts the magnetic metals Cr, Fe and Co too low in energy beside many of their compounds, so one that has been made can seem unstable, most of all where that element is among its competing phases. In our tests, the formation energies of CoSb, Co₂P, Zr₂Co, HfCo₂, FeGe, FeSi and Cr₃Si lay about 0.1 to 0.2 eV per atom above measured ones, but those of Pt's alloys with Cr or Fe (CrPt₃, FePt, FePt₃ and Fe₃Pt) lay about as far below.", "r²SCAN can give a metal moments that are too large, or that the real one lacks, and can choose the wrong order."], "caution": "Some of these results are doubtful; see the notes after them.", "structure": {"cell": {"a": 4.352, "c": 12.334}, "sites": [["Ti", "8g", 0, 0.5, 0.1218], ["Fe", "2a", 0, 0, 0], ["Ir", "2b", 0, 0, 0.5], ["Ir", "4e", 0, 0, 0.2491]], "relaxed_in": "r²SCAN", "before_relaxation": {"source": "a calculated one from the Alexandria database", "space_group": "I4/mmm", "cell": {"a": 4.357, "c": 12.446}, "sites": [["Ti", "8g", 0, 0.5, 0.1215], ["Fe", "2a", 0, 0, 0], ["Ir", "2b", 0, 0, 0.5], ["Ir", "4e", 0, 0, 0.2445]]}}, "values": {"formation_energy_eV_per_atom": -0.791, "energy_above_hull_meV_per_atom": 22, "cohesive_energy_eV_per_atom": 6.39, "band_gap_eV": 0.0, "states_at_fermi_level_per_eV_per_atom": 0.49, "unenhanced_sommerfeld_coefficient_mJ_per_K2_per_mol_of_atoms": 1.17, "density_g_per_cm3": 11.71, "volume_Å3_per_atom": 14.6, "magnetic_order": "antiferromagnetic", "kind_of_order_is_decided_in_this_method": false, "net_moment_μB_per_formula_unit": 0.0, "formation_energy_with_spin_orbit_eV_per_atom": -0.789, "band_gap_with_spin_orbit_eV": 0.0, "states_at_fermi_level_with_spin_orbit_per_eV_per_atom": 0.49, "dimensions_of_bonding": 3, "is_polar": false, "nearest_neighbours_Å": {"Ti–Fe": 2.64, "Ti–Ir": 2.64}, "neighbours": {"Ti": "2 Fe at 2.64 Å, 6 Ir (2 at 2.64, 2 at 2.68 and 2 at 2.70 Å) and 6 Ti (1 at 3.00, 4 at 3.08 and 1 at 3.16 Å)", "Fe": "8 Ti at 2.64 Å and 6 Ir (2 at 3.07 and 4 at 3.08 Å)", "Ir1": "8 Ti at 2.64 Å, 4 Fe at 3.08 Å and 2 Ir at 3.09 Å", "Ir2": "8 Ti (4 at 2.68 and 4 at 2.70 Å), 1 Fe at 3.07 Å and 5 Ir (4 at 3.08 and 1 at 3.09 Å)"}, "lowest_mixture_of_other_formulas": [{"formula": "TiIr", "space_group": "Cmmm", "share_of_atoms": 0.5, "formation_energy_eV_per_atom": -0.957, "structure_is_from": "OQMD"}, {"formula": "Ti2FeIr", "space_group": "Fm-3m", "share_of_atoms": 0.5, "formation_energy_eV_per_atom": -0.669, "structure_is_from": "the Materials Project"}], "energy_above_that_mixture_meV_per_atom": 22}, "notes_on_the_results": {"notes": ["The magnetic order is undecided, since the lowest states are too close to rank with confidence.", "In its magnetic order, a distortion strains the crystal by up to 1.7%, which is averaged out in the structure that is given."]}, "run_times": {"relaxation_and_ground_state": ["The learned potential PET-OMat, first guess at the structure, which DFT may not use (8 atoms): 11 s on 4 vCPUs (AMD EPYC).", "r²SCAN single point, 12 runs: from 8 s (8 atoms, 72 k-points, spin-polarised) to 33 s (8 atoms, 1,024 k-points, spin-polarised) on 4 vCPUs (AMD EPYC), summing to 3.7 min.", "r²SCAN single point, 9 runs (spin-polarised): from 13 s (16 atoms, 196 k-points, light settings) to 88 s (32 atoms, 256 k-points) on 16 vCPUs (AMD EPYC), summing to 5.0 min.", "r²SCAN relaxation, 3 runs (spin-polarised): from 16 s (8 atoms, 400 k-points, 7 steps) to 2.1 min (32 atoms, 256 k-points, 5 steps) on 16 vCPUs (AMD EPYC), summing to 4.2 min.", "r²SCAN single point with band energies (32 atoms, 256 k-points, bands at 176 k-points, spin-polarised): 3.5 min on 16 vCPUs (AMD EPYC).", "r²SCAN single point with density of states (32 atoms, 48 k-points, 384-point k-mesh for the density of states, spin-polarised): 71 s on 16 vCPUs (AMD EPYC).", "r²SCAN+SOC single point with density of states (32 atoms, 48 k-points, 384-point k-mesh for the density of states): 5.0 min on 16 vCPUs (AMD EPYC).", "Together these used 5.3 vCPU-hours."]}}